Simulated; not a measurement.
{"formula": "NaBrF6", "space_group": "R-3", "property": "band gap", "method": {"name": "HSE06, without phonons or spin–orbit coupling, but for the values that name the coupling", "program": "dft"}, "notes": ["The change that spin–orbit coupling makes to the gap is from HSE06 made self-consistent with it.", "Coordinates of k are in the reciprocal axes of the conventional cell."], "values": {"band_gap_eV": 5.36, "gap_type": "direct", "valence_top_at": "zone-boundary point k = (0, 0, 1.5)", "conduction_bottom_at": "zone-boundary point k = (0, 0, 1.5)", "least_direct_gap_eV": 5.36, "band_gap_with_spin_orbit_eV": 5.18, "gap_type_with_spin_orbit": "indirect, but nearly direct", "valence_top_with_spin_orbit_at": "near k = (0.25, 0, 1.5)", "conduction_bottom_with_spin_orbit_at": "zone-boundary point k = (0.5, 0, 0.5)", "least_direct_gap_with_spin_orbit_eV": 5.19}, "structure": {"cell": {"a": 5.222, "c": 14.725}, "sites": [["Na", "3a", 0, 0, 0], ["Br", "3b", 0, 0, 0.5], ["F", "18f", 0.0005, 0.293, 0.574]], "relaxed_in": "r²SCAN", "starting_structure": "a calculated one, made by putting other elements into a structure from the Materials Project or the Crystallography Open Database and relaxing it with the learned potential PET-OMat"}, "ground_state": {"method": "r²SCAN", "program": "dft", "energy_above_hull_meV_per_atom": 0, "band_gap_eV": 4.43, "magnetic_order": "none"}, "notes_on_the_results": {"notes": ["The valence bands are as high at a point near k = (0.26, 0.02, 1.49), to within 0.01 eV."], "on_the_method": {"known_error": "In our tests on ten ionic halides to which it gave 4 to 6 eV, HSE06 was 1.1 to 2.6 eV narrower than the measured band gap."}}, "run_times": {"this_property": ["HSE06 single point with band energies (8 atoms, 4×4×4 k-mesh, bands at 1 k-point): 8 s on 16 vCPUs (Intel Xeon).", "r²SCAN+SOC single point with band energies (8 atoms, 4×4×4 k-mesh, with a search for the band edges over many further k-points): 4 s on 16 vCPUs (Intel Xeon).", "HSE06+SOC single point with band energies (8 atoms, 4×4×4 k-mesh, bands at 2 k-points): 1.9 min on 16 vCPUs (Intel Xeon).", "Together these used 33 vCPU-minutes."]}}